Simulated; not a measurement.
{"formula": "TiV2Pt9", "space_group": "P4/mmm", "property": "magnetic moments under pressure", "method": {"name": "r²SCAN, from cells of slightly less and more volume with the shape and atoms relaxed, at 0 K", "program": "dft", "known_error": "In our tests of r²SCAN on three strongly magnetic metals, the net moment's fall with pressure was within 12% of the measured one in two of them, but three times too small in YFe₂, and in 29 crystals whose d ln m/d ln V was 1 or more, another meta-GGA found no magnetic order in half, and typically differed by a factor of two in the rest."}, "notes": ["The values leave out spin–orbit coupling.", "The remaining notes are on the crystal's structure and ground state.", "r²SCAN can give a metal moments that are too large, or that the real one lacks, and can choose the wrong order."], "structure": {"cell": {"a": 3.908, "c": 11.727}, "sites": [["Ti", "1a", 0, 0, 0], ["V", "2g", 0, 0, 0.3356], ["Pt", "1c", 0.5, 0.5, 0], ["Pt", "2e", 0, 0.5, 0.5], ["Pt", "2h", 0.5, 0.5, 0.3332], ["Pt", "4i", 0, 0.5, 0.1661]], "relaxed_in": "r²SCAN", "starting_structure": "a calculated one from the Alexandria database"}, "values": {"log_moment_slope_with_log_volume": 0.88, "hydrostatic_bulk_modulus_GPa": 251}, "ground_state": {"method": "r²SCAN", "program": "dft", "energy_above_hull_meV_per_atom": 0, "magnetic_order": "ferromagnetic"}, "notes_on_the_results": {"notes": ["With 2% less and more volume (steps of 0.02 in ln V), and the shape and atoms relaxed, in the same magnetic order, the pressure changes by +5.28 and −4.77 GPa, which is a bulk modulus of 251 GPa. Each 1% of volume changes a by 0.34% and c by 0.33%.", "The integral of the spin density's size, which is 0.39 μB per atom, changes by −1.69% when squeezed and by +1.82% when stretched, so d ln m/d ln V is 0.88. The net moment changes by −0.021 and +0.020 μB per formula unit."]}, "run_times": {"this_property": ["r²SCAN relaxation in a fixed cell, 5 runs (12 atoms, 486 k-points, spin-polarised): from 17 s (3 steps) to 42 s (2 steps) on 16 vCPUs, summing to 2.3 min."]}}